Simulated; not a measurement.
{"formula": "VSb", "space_group": "Pnma", "property": "Mössbauer parameters", "of": {"nucleus": "121Sb"}, "method": {"name": "r²SCAN", "program": "dft", "known_error": "In our tests its isomer shifts missed 16 measured ones by 0.5 mm/s on average, and its quadrupole couplings missed 83 measured ones of various elements, three of them Sb's, by 10% in the median."}, "notes": ["The parameters are for atoms at rest. Velocities are for the γ ray of 37.13 keV. The coupling is eQVzz, for the ground level's tabulated quadrupole moment Q of −543 mb (Stone, IAEA, INDC(NDS)-0833, 2021).", "The hyperfine field rests on the calculated magnetic order, leaves out its orbital and dipolar parts, and isn't given as a value. At Sb in Pd₂MnSb it was 15% too large (Phys. Rev. C 13, OSTI 7362589).", "The isomer shift is against InSb, from the density at the nucleus by a straight line that is fitted to the measured shifts of 16 sites. In our tests that line put InSb itself at +0.47 mm/s, and not at zero. How well it ranks similar crystals hasn't been tested.", "Spin–orbit coupling is left out, which can move the gradients at and beside Sb. In our tests it moved some heavy elements' by next to nothing, and Bi's in Bi₂Se₃ by over half.", "The gradients are those of the magnetic state, whose order, uneven filling of the orbitals or slight distortion can give a site a gradient or an asymmetry that the structure's symmetry forbids.", "Where the asymmetry is near 1, the signs and Vzz's axis say little.", "The remaining notes are on the crystal's structure and ground state.", "r²SCAN can choose the wrong magnetic order, or give one to a crystal that really has none."], "caution": "The crystal's structure or ground state is in some doubt; see the notes after the results.", "values": {"sites": {"Sb": {"isomer_shift_mm_per_s": 1.1, "quadrupole_coupling_mm_per_s": 6.97, "Vzz_1e21_V_per_m2": -15.9, "asymmetry": 0.9, "Vzz_axis": "at 24° to its shortest bond (to V)", "contact_hyperfine_field_T": null}}}, "structure": {"cell": {"a": 6.14, "b": 3.879, "c": 6.935}, "sites": [["V", "4c", 0.0034, 0.25, 0.204], ["Sb", "4c", 0.2042, 0.25, 0.5776]], "relaxed_in": "r²SCAN", "starting_structure": "a calculated one from the Open Quantum Materials Database"}, "ground_state": {"method": "r²SCAN", "program": "dft", "energy_above_hull_meV_per_atom": 10, "magnetic_order": "antiferromagnetic"}, "notes_on_the_results": {"notes": ["At Sb the calculation gives a contact hyperfine field of size 10.2 T.", "By Löwdin's projections, Sb's valence shell holds 1.64 s and 3.78 p electrons, of which the p orbital along the axis of Vzz holds 1.34 electrons, and the two across it 1.22 each on average. These counts move charge from anions to cations, so they compare only between sites with like neighbours, and to about 0.03 electron. In our tests an imbalance of under 0.2 electron followed the gradient poorly. In a few test crystals an s electron was worth about −19 mm/s of shift, and a p electron +1.", "The remaining notes are on the crystal's structure and ground state.", "The crystal lies 10 meV per atom above another structure of this formula, one from the Materials Project in space group Cmcm.", "In its magnetic order, a distortion strains the crystal by up to 0.6% and shifts atoms by up to 0.04 Å, which is averaged out in the structure that is given.", "Without a U, the gap in r²SCAN of a compound with moments on an open d shell can be several times too narrow."]}, "run_times": {"this_property": ["r²SCAN single point with electric field gradients (16 atoms, 120 k-points, spin-polarised): 29 s on 16 vCPUs (AMD EPYC).", "r²SCAN single point (16 atoms, 120 k-points, spin-polarised): 29 s on 16 vCPUs (AMD EPYC).", "Together these used 15 vCPU-minutes."]}}